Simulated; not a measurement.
{"property": "formation energy and charge levels of a defect in a 2D semiconductor or insulator", "host": "monolayer SnS₂ (1T)", "formula": "SnS2", "defect": "Mo on a site of Sn", "symbol": "Mo_Sn", "series": ["Atoms on a site of Sn, in monolayer SnS₂, with what is put in changing", "Monolayers with Mo on the site of a cation, with the host changing"], "method": "Plane-wave PAW DFT in our DFT code, on a free-standing monolayer that repeats only in its plane, with no symmetry and no vibrations. r²SCAN+rVV10 made 67 rough relaxations in a cell of 36 sites at one k-point, from different sites, remade bonds, random moves and net spins, and from the lowest neutral shapes among 120 relaxations in a learned potential. The search had no starts from the learned potential PET-MAD. In 3,051 other cases its starts gave a neutral form over 0.1 eV (4% of a typical gap) below the other first starts' in 1.0%, and such a form of another defect in 2.4%. That test covered only neutral states. r²SCAN+rVV10 relaxed the lowest few at each charge in the main cell of 108 sites at Γ, and HSE06, which has no dispersion here, relaxed the lowest few of those, and each charge's shape at the next. r²SCAN+rVV10 also tried HSE06's lowest. rev-vdW-DF2 relaxed only r²SCAN+rVV10's lowest, or failing that HSE06's. Each of these three functionals has its own lattice, which is held. Forces were brought under 0.025 eV/Å. The charges from −2 to +2 were tried. The screened hybrid is a single point on HSE06's structure. It is r²SCAN with a share of exact exchange that follows the sheet's calculated screening, from 13% at short range to 100% at long range. Spin–orbit coupling is only in the values that name it, which are single points with any moment along the normal. Each listed charge's lowest state in the main cell was tested by our DFT code's search for lower electronic states. A charged cell is corrected to a lone defect by our own form of the dielectric-slab correction (after Komsa and others, Phys. Rev. X 4, 031044), with r²SCAN+rVV10's static polarisabilities and the far atoms' potentials. VASP 6.6.1 repeated r²SCAN+rVV10's structures as single points.", "lab_check_and_known_error": "This kind missed its lab check for levels, sites and ionisation energies, and passed it for the type of doping. The levels were measured by tunnelling in Mo and W dichalcogenides on substrates, while these sheets are free, and are themselves uncertain by 0.1 to 0.35 eV. With spin–orbit shifts added, HSE06's one-electron levels missed 21 measured depths by 0.30 eV on average (14% of the gap, against a mark of 10%), mostly by being shallower, and ordered 87% of clearly different pairs rightly. Its charge transition levels missed 12 by 0.29 eV (15%), the screened hybrid's by 0.27 (14%), and both ordered only 55% rightly. HSE06 had the measured type of doping in 24 of 26 cases, and the site, shape or spin in 10 of 14, some of them measured on thicker crystals, and two hosts' ionisation energies missed by 3% on average. Before doubtful measurements were set aside those were 25 of 29, 10 of 15 and, for three hosts, 6%. No formation energy was checked against a measurement. In r²SCAN+rVV10, and mostly in Mo and W dichalcogenides, a cell about twice as large moved formation energies and levels by 0.02 eV on average (under 1% of the mean energy or gap), though a shallow carrier's can move by 0.2. In that functional VASP repeated 49 formation energies to 0.02 eV on average (0.7% of their mean size), and 99 levels to under 0.01 eV (0.3% of the gap). In 59 cases from across this kind, a search with three times the starts found an HSE06 state that was over 0.1 eV lower (4% of a typical gap) at 10 of 195 charges, by up to 0.85 eV, though at none in a Mo or W dichalcogenide.", "definitions": "A defect counts as named while its guests stay near their sites and no other atom leaves its own by most of a bond. Other defects of the same atoms, such as swaps, weren't searched in full. Charge transition levels are thermodynamic, between the lowest shapes and spins found at each charge, and include the weakly screened energy of charging a sheet in vacuum. Of the band gaps, only the screened hybrid's and G₀W₀'s have that energy too, so a level just beyond another method's edge (a negative depth) can be inside a free sheet's gap. The screened hybrid's depths can be a few tenths of an eV too large, as its gap is mostly wider than G₀W₀'s and lacks spin–orbit coupling. A substrate or a dielectric would narrow the gap, and make donors and acceptors shallower. A carrier spreads over the cell if its mean weight on the outer half of the atoms is over 60% of that on all. A charge that is only such a carrier isn't counted, and a method that doesn't hold a charge has no value for its levels. A defect that is positive at mid-gap acts as a donor, and one that is negative as an acceptor, while a neutral one may still be a deep trap. There two charges are given where a level lies within 0.1 eV, and a neutral defect's spread carrier counts as given up. The screening length is 2π times the in-plane polarisability. One-electron levels are Kohn–Sham eigenvalues above that method's valence band, aligned by the far atoms with no charge correction. They're among the ten bands on either side of the last filled one, less those that spread over the cell. Without spin or spin–orbit coupling each holds two electrons. HSE06's solid reservoirs have r²SCAN+rVV10's cells, which are scaled to its own minimum unless they hold layers, chains or molecules. In a limit that is rich in one of the host's elements, the monolayer sets the other's, and no further compound is considered. A method in which the monolayer is unstable against its elements has no such limits. Heights count from the bent sheet, and nearest atoms are in Å from the defect's middle, with z along the normal. Moments are Hirshfeld's. A small v is a vacancy.", "notes": ["Mo_Sn(+2) is counted, in r²SCAN+rVV10 and the runs that start from it, with a net spin of 0 μB and another shape. There: One Mo lies 0.66 Å along the normal from a site of Sn, with 6 S at 2.22 (×3) and 2.66 (×3) Å. Around a taken site of Sn, S–S has closed from 3.66 to 3.22 Å (×3).", "At the charge -2, HSE06 didn't hold a further electron at the defect.", "In HSE06 and the screened hybrid the charge +2 isn't listed as stable, since it's the lowest only at Fermi levels where the perfect sheet itself traps carriers, or within 0.05 eV of those."], "host_values": {"lattice_constants_Å": {"HSE06": [3.66], "r²SCAN+rVV10": [3.655], "rev-vdW-DF2": [3.683]}, "bonds_in_HSE06_Å": {"Sn–S": [2.56]}, "band_gap_eV": {"HSE06": 2.52, "screened hybrid": 3.58, "r²SCAN+rVV10": 1.95, "rev-vdW-DF2": 1.48, "r²SCAN+rVV10 with spin–orbit coupling": 1.96, "G₀W₀ from r²SCAN, on HSE06's structure": 3.38}, "valence_band_from_the_vacuum_eV": {"HSE06": -7.44, "screened hybrid": -8.03, "r²SCAN+rVV10": -7.11, "rev-vdW-DF2": -6.95, "r²SCAN+rVV10 with spin–orbit coupling": -7.11}, "static_screening_length_in_r²SCAN+rVV10_Å": 46.2, "carriers_trapped_by_the_perfect_sheet": {"about": "In the same cells and methods, the sheet with no defect was searched for a pair of holes or of electrons that traps itself, from joined atoms and broken bonds, and in HSE06 for a single carrier, from a few distortions. A positive depth means that they are lower trapped than in the band, and a negative one that the state is metastable. No barrier to trapping was calculated, and none of this was checked against a measurement.", "states": [{"carriers": "two holes", "structure_in_HSE06": "Of the host's atoms, these have drawn together: S–S from 3.66 to 2.11 Å. Of the host's atoms, these have drawn apart: S–Sn from 2.56 to 3.73 Å and S–Sn from 2.56 to 3.74 Å. The sheet bends by 0.2 Å across the cell.", "transition": "(+2/0)", "above_the_valence_band_eV": {"HSE06": 0.08, "screened hybrid": 0.51, "r²SCAN+rVV10": -0.37}}]}, "formation_energy_eV_per_formula_unit": {"HSE06": -1.36, "r²SCAN+rVV10": -1.38, "rev-vdW-DF2": -1.11}}, "formation_energy_when_neutral_eV": {"from bcc Mo and α-Sn": {"HSE06": 0.0, "r²SCAN+rVV10": 0.16, "rev-vdW-DF2": 0.15, "r²SCAN+rVV10 in VASP": 0.13}, "on the two limits": "They are lower bounds, since a guest's own compounds with the host's elements may form first, which can raise them by several eV.", "Sn-rich, with Mo from bcc Mo": {"HSE06": 0.0, "r²SCAN+rVV10": 0.16, "rev-vdW-DF2": 0.15}, "S-rich, with Mo from bcc Mo": {"HSE06": -1.36, "r²SCAN+rVV10": -1.22, "rev-vdW-DF2": -0.96}}, "charge_with_the_Fermi_level_at_mid_gap": {"HSE06": "0", "screened hybrid": "0", "r²SCAN+rVV10": "0", "rev-vdW-DF2": "0"}, "charges_stable_within_the_gap": {"HSE06": [1, 0, -1], "screened hybrid": [1, 0, -1]}, "charge_transition_levels": [{"transition": "(+2/+1)", "from_the_vacuum_eV": {"HSE06": -7.38, "screened hybrid": -7.56, "r²SCAN+rVV10": -7.34, "rev-vdW-DF2": -7.18, "r²SCAN+rVV10 with spin–orbit coupling": -7.34, "r²SCAN+rVV10 in VASP": -7.35}, "above_the_valence_band_eV": {"HSE06": 0.06, "screened hybrid": 0.47, "r²SCAN+rVV10": -0.23, "rev-vdW-DF2": -0.23, "r²SCAN+rVV10 with spin–orbit coupling": -0.23}, "below_the_conduction_band_eV": {"HSE06": 2.46, "screened hybrid": 3.12, "r²SCAN+rVV10": 2.18, "rev-vdW-DF2": 1.72, "r²SCAN+rVV10 with spin–orbit coupling": 2.18}, "notes_on_the_results": {"caution": ["In HSE06 and the screened hybrid the perfect sheet's own level for trapped holes is deeper than this one or within 0.2 eV of it, so in this step the defect holds them little better, if at all. At the charge +2, r²SCAN+rVV10 has another shape or spin than HSE06, and rev-vdW-DF2 starts from that."]}}, {"transition": "(+1/0)", "from_the_vacuum_eV": {"HSE06": -6.77, "screened hybrid": -6.89, "r²SCAN+rVV10": -6.69, "rev-vdW-DF2": -6.48, "r²SCAN+rVV10 with spin–orbit coupling": -6.69, "r²SCAN+rVV10 in VASP": -6.7}, "above_the_valence_band_eV": {"HSE06": 0.67, "screened hybrid": 1.14, "r²SCAN+rVV10": 0.42, "rev-vdW-DF2": 0.46, "r²SCAN+rVV10 with spin–orbit coupling": 0.43}, "below_the_conduction_band_eV": {"HSE06": 1.85, "screened hybrid": 2.45, "r²SCAN+rVV10": 1.53, "rev-vdW-DF2": 1.02, "r²SCAN+rVV10 with spin–orbit coupling": 1.53}}, {"transition": "(0/-1)", "from_the_vacuum_eV": {"HSE06": -5.97, "screened hybrid": -6.04, "r²SCAN+rVV10": -5.84, "rev-vdW-DF2": -5.65, "r²SCAN+rVV10 with spin–orbit coupling": -5.83, "r²SCAN+rVV10 in VASP": -5.84}, "above_the_valence_band_eV": {"HSE06": 1.48, "screened hybrid": 1.98, "r²SCAN+rVV10": 1.28, "rev-vdW-DF2": 1.29, "r²SCAN+rVV10 with spin–orbit coupling": 1.28}, "below_the_conduction_band_eV": {"HSE06": 1.05, "screened hybrid": 1.6, "r²SCAN+rVV10": 0.68, "rev-vdW-DF2": 0.19, "r²SCAN+rVV10 with spin–orbit coupling": 0.68}}], "agreement_of_the_methods": "HSE06, r²SCAN+rVV10 and rev-vdW-DF2 disagree on the sign of the formation energy from the elements, and span 0.16 eV, or 100% of the largest. HSE06, screened hybrid, r²SCAN+rVV10 and rev-vdW-DF2 agree on its charge at mid-gap. From the vacuum, the 4 functionals' (+2/+1) levels span 0.38 eV, or 15% of HSE06's gap. From the vacuum, the 4 functionals' (+1/0) levels span 0.41 eV, or 16% of HSE06's gap. From the vacuum, the 4 functionals' (0/-1) levels span 0.39 eV, or 15% of HSE06's gap.", "states": [{"charge": 2, "method": "HSE06", "net_spin_μB": 2, "structure": "One Mo lies 0.26 Å along the normal and 0.05 Å sideways from a site of Sn, with 6 S at 2.33 (×2), 2.47 (×3) and 2.50 Å. Of the host's atoms, these have drawn together: S–S from 3.66 to 2.05 Å. Of the host's atoms, these have drawn apart: S–Sn from 2.56 to 3.64 Å and S–Sn from 2.56 to 3.65 Å.", "largest_moments_μB": ["Mo 1.55", "S 0.05", "S 0.05"], "Bader_charges_e": ["Mo +1.58"], "one_electron_levels_in_the_gap_eV": {"HSE06": ["0.21 (×2): up, filled, 61% on S, 30% on Mo, 8% on Sn", "1.83: up, empty, 46% on S, 45% on Mo, 10% on Sn", "2.09: down, empty, 51% on S, 26% on Sn, 23% on Mo", "2.16: down, empty, 51% on S, 26% on Sn, 23% on Mo", "2.46: down, empty, 52% on S, 26% on Mo, 22% on Sn"], "r²SCAN+rVV10 with spin–orbit coupling": ["1.02 (×4): empty", "1.44 (×2): empty"]}, "charge_correction_eV": 2.39, "nearest_atoms": ["Mo 0.00 0.00 0.32", "S -0.51 -1.48 -1.58", "S -1.54 0.29 -1.59", "S 1.70 -1.14 1.44", "S -0.13 2.05 1.44", "S 1.72 0.99 -1.20", "S -1.89 -1.09 1.48", "Sn 1.84 3.16 0.07", "Sn 3.66 0.01 0.07", "Sn -2.02 -3.18 0.02", "Sn -3.76 -0.16 0.02", "Sn -1.92 3.42 0.25", "Sn 2.00 -3.37 0.25"], "next_states_found": [{"higher_by_eV": {"HSE06": 0.06}, "net_spin_μB": 0, "structure": "One Mo lies 0.68 Å along the normal from a site of Sn, with 6 S at 2.20 (×3) and 2.65 (×3) Å. Around a taken site of Sn, S–S has closed from 3.66 to 3.20 Å (×3)."}]}, {"charge": 1, "method": "HSE06", "net_spin_μB": 1, "structure": "One Mo lies 0.48 Å along the normal and 0.17 Å sideways from a site of Sn, with 6 S at 2.14, 2.38 (×2), 2.52 (×2) and 2.77 Å. Of the host's atoms, these have drawn apart: S–Sn from 2.56 to 3.10 Å (×2).", "largest_moments_μB": ["Mo 0.84", "S -0.07"], "Bader_charges_e": ["Mo +1.67"], "one_electron_levels_in_the_gap_eV": {"HSE06": ["0.26: up, filled, 63% on S, 28% on Mo, 9% on Sn", "1.95: up, empty, 53% on S, 31% on Mo, 16% on Sn", "2.04: up, empty, 49% on S, 41% on Mo, 10% on Sn", "1.98: down, empty, 47% on S, 31% on Mo, 22% on Sn", "2.15: down, empty, 54% on S, 25% on Mo, 21% on Sn", "2.39: down, empty, 46% on S, 43% on Mo, 12% on Sn"], "r²SCAN+rVV10 with spin–orbit coupling": ["0.42: filled", "1.09: empty", "1.33 (×2): empty", "1.39: empty", "1.66: empty"]}, "charge_correction_eV": 0.61, "nearest_atoms": ["Mo 0.00 0.00 -0.56", "S -1.50 0.87 -1.81", "S -1.49 -1.02 1.18", "S 0.14 1.80 1.18", "S 1.82 -1.05 1.24", "S 1.96 0.95 -1.54", "S 0.16 -2.17 -1.54", "Sn 2.01 -3.23 0.00", "Sn 3.80 -0.13 0.00", "Sn 1.99 3.08 -0.09", "Sn -1.68 -3.27 -0.09", "Sn -1.64 3.24 0.17", "Sn -3.63 -0.20 0.17"], "next_states_found": [{"higher_by_eV": {"HSE06": 0.25}, "net_spin_μB": 3, "structure": "One Mo lies on a site of Sn, with 6 S at 2.46 (×2), 2.48 (×3) and 2.52 Å. Of the host's atoms, these have drawn together: S–S from 3.66 to 2.06 Å. Of the host's atoms, these have drawn apart: S–Sn from 2.56 to 3.76 Å (×2)."}]}, {"charge": 0, "method": "HSE06", "net_spin_μB": 2, "structure": "One Mo lies 0.22 Å along the normal from a site of Sn, with 6 S at 2.40 (×3) and 2.53 (×3) Å.", "largest_moments_μB": ["Mo 1.58"], "Bader_charges_e": ["Mo +1.65"], "one_electron_levels_in_the_gap_eV": {"HSE06": ["0.31 (×2): up, filled, 62% on S, 29% on Mo, 9% on Sn", "1.72: up, empty, 53% on Mo, 40% on S, 7% on Sn", "2.22 (×2): down, empty, 51% on S, 27% on Sn, 22% on Mo", "2.44: down, empty, 49% on Mo, 39% on S, 12% on Sn"], "r²SCAN+rVV10 with spin–orbit coupling": ["0.46 (×2): filled", "1.15: empty", "1.64 (×2): empty", "1.82: empty"]}, "nearest_atoms": ["Mo 0.00 0.00 -0.26", "S 0.00 1.98 1.32", "S -1.72 -0.99 1.32", "S 1.72 -0.99 1.31", "S 0.00 -2.07 -1.46", "S 1.79 1.04 -1.47", "S -1.80 1.04 -1.47", "Sn -1.81 3.17 -0.01", "Sn -3.65 -0.01 -0.01", "Sn 1.81 3.17 -0.01", "Sn 3.65 -0.02 -0.02", "Sn 1.84 -3.15 -0.01", "Sn -1.85 -3.15 0.00"]}, {"charge": -1, "method": "HSE06", "net_spin_μB": 3, "structure": "One Mo lies on a site of Sn, with 6 S at 2.50 Å.", "largest_moments_μB": ["Mo 2.32"], "Bader_charges_e": ["Mo +1.49"], "one_electron_levels_in_the_gap_eV": {"HSE06": ["0.00: up, filled, 94% on S", "0.60 (×2): up, filled, 45% on Mo, 45% on S, 10% on Sn", "0.79: up, filled, 51% on Mo, 43% on S, 6% on Sn"], "r²SCAN+rVV10 with spin–orbit coupling": ["0.03 (×2): filled", "0.68: filled", "0.73: filled", "0.97: filled"]}, "charge_correction_eV": 0.61, "nearest_atoms": ["Mo 0.00 0.00 0.00", "S 1.79 1.04 -1.41", "S 0.00 -2.06 -1.41", "S 1.79 -1.03 1.41", "S -1.79 -1.04 1.41", "S 0.00 2.07 1.41", "S -1.79 1.04 -1.41", "Sn -1.81 3.14 0.01", "Sn 1.81 -3.14 0.00", "Sn 3.62 0.00 0.00", "Sn 1.81 3.14 0.01", "Sn -1.81 -3.14 0.00", "Sn -3.62 0.00 0.00"]}], "run_times": ["r²SCAN+rVV10 single point in our DFT code (36 atoms): 12 s on 4 vCPUs (AMD EPYC).", "r²SCAN+rVV10 rough relaxations of the search, up to eight in turn, in our DFT code, 18 runs (36 atoms): 47 to 957 s each on 4 vCPUs (AMD EPYC 9755).", "relaxations with a learned potential, and not DFT (36 atoms): 5 s on one shared H100.", "r²SCAN+rVV10 single point in our DFT code, 6 runs (108 atoms): 27 to 137 s each on 16 vCPUs (AMD EPYC, AMD EPYC 9755, Intel Xeon 6975P-C).", "r²SCAN+rVV10 relaxation in our DFT code, 8 runs (108 atoms): 151 to 286 s each on 16 vCPUs (AMD EPYC 9755, Intel Xeon 6975P-C).", "HSE06 single point in our DFT code (108 atoms): 14 s on one H100.", "HSE06 relaxation in our DFT code, 11 runs (108 atoms): 12 to 23 s each on one H100.", "HSE06 search for a lower electronic state in our DFT code, 5 runs (108 atoms): 28 to 43 s each on one H100.", "r²SCAN+rVV10 search for a lower electronic state in our DFT code, 4 runs (108 atoms): 196 to 394 s each on 16 vCPUs (AMD EPYC 9755, Intel Xeon 6975P-C).", "screened hybrid single point in our DFT code (108 atoms): 26 s on one H200.", "screened hybrid single point with a search for a lower electronic state in our DFT code, 4 runs (108 atoms): 75 to 97 s each on one H100.", "rev-vdW-DF2 single point in our DFT code (108 atoms): 23 s on 16 vCPUs (AMD EPYC).", "rev-vdW-DF2 relaxation with a search for a lower electronic state in our DFT code, 4 runs (108 atoms): 107 to 310 s each on 16 vCPUs (AMD EPYC 9755).", "r²SCAN+rVV10 spin–orbit single point in our DFT code (108 atoms): 13 s on one H200.", "r²SCAN+rVV10 spin–orbit single point with a search for a lower electronic state in our DFT code, 4 runs (108 atoms): 15 to 36 s each on one H100."]}